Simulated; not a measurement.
{"formula": "Ta4BTe8", "space_group": "Pbam", "property": "plasma frequency and Fermi velocity", "method": {"name": "r²SCAN+rVV10", "program": "The DFT code and BoltzTraP2 26.3.1", "known_error": "In our tests on 28 metals, its plasma frequencies missed the measured ones by 13% in the median and were mostly too high, most of all in the magnets Fe and FeSn, at 1.7 and 2.6 times the measured."}, "notes": ["BoltzTraP2 interpolated the bands from 405 irreducible k-points. The sums over the Fermi surface are at 300 K, without spin–orbit coupling. The plasma frequency is Drude's, unscreened. All electrons are taken to have one mean free path λ, which isn't calculated. Correlations that make electrons heavier are left out."], "values": {"plasma_frequency_eV": 1.86, "rms_fermi_velocity_1e5_m_per_s": 3.65, "resistivity_times_mean_free_path_1e-16_ohm_m2": 61.2, "lowest_plasma_frequency_eV": 0.78, "highest_plasma_frequency_eV": 2.97, "resistivity_times_mean_free_path_along_best_axis_1e-16_ohm_m2": 26.6, "resistivity_times_mean_free_path_along_worst_axis_1e-16_ohm_m2": 216}, "structure": {"cell": {"a": 11.26, "b": 16.856, "c": 3.601}, "sites": [["Ta", "4g", 0.1614, 0.0746, 0], ["Ta", "4h", 0.0752, 0.9289, 0.5], ["B", "2a", 0, 0, 0], ["Te", "4g", 0.1209, 0.6721, 0], ["Te", "4g", 0.2053, 0.8278, 0], ["Te", "4h", 0.0908, 0.1902, 0.5], ["Te", "4h", 0.1926, 0.4934, 0.5]], "relaxed_in": "r²SCAN+rVV10", "starting_structure": "a measured one from the Crystallography Open Database"}, "ground_state": {"method": "r²SCAN+rVV10", "program": "dft", "energy_above_hull_meV_per_atom": 0, "magnetic_order": "none"}, "notes_on_the_results": {"notes": ["The plasma frequency is 2.97 eV along c, 0.96 along b and 0.78 along a, with a root mean square of 1.86. On their own k-mesh, these sums have 0.26 states per eV and atom at the Fermi level.", "The resistivity times λ is 26.6 × 10⁻¹⁶ Ω m² along c, 147 along b and 216 along a, with a harmonic mean of 61.2."]}, "run_times": {"this_property": ["r²SCAN+rVV10 single point with band energies, 7 runs (26 atoms, 72 k-points): from 31 s (bands at 30 k-points) to 2.4 min (bands at 405 k-points) on 16 vCPUs (AMD EPYC), summing to 11 min.", "BoltzTraP2, band interpolation and Boltzmann transport, 4 runs (26 atoms, 10 bands): from 3 s (30 irreducible k-points) to 4 s (405 irreducible k-points) on 4 vCPUs (Intel Xeon), summing to 13 s.", "Together these used 2.9 vCPU-hours."]}}